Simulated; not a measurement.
{"formula": "LiTiO2", "space_group": "Fddd", "property": "a calculation that gave no result", "of": {"calculation": "magnetocrystalline anisotropy", "settings": {"functional": "r2SCAN", "self-consistent": false}}, "method": {"name": "magnetocrystalline anisotropy, for the crystal as relaxed in r²SCAN+U (U = 1.4 eV on Ti)", "program": "dft"}, "notes": ["The remaining notes are on the crystal's structure and ground state.", "r²SCAN+U can choose the wrong magnetic order, or give one to a crystal that really has none.", "A U can give moments to a compound with one d electron that really has none, as it does the metal SrVO₃, and VO₂, whose ions really pair.", "With a U, an order of the d orbitals can distort a crystal far more than it really does."], "structure": {"origin_choice": 2, "cell": {"a": 5.734, "b": 5.816, "c": 8.749}, "sites": [["Li", "8a", 0.125, 0.125, 0.125], ["Ti", "8b", 0.125, 0.125, 0.625], ["O", "16g", 0.125, 0.125, 0.3836]], "relaxed_in": "r²SCAN+U (U = 1.4 eV on Ti)", "starting_structure": "a calculated one from the Materials Project"}, "ground_state": {"method": "r²SCAN+U", "program": "dft", "energy_above_hull_meV_per_atom": 7, "magnetic_order": "antiferromagnetic"}, "notes_on_the_results": {"notes": ["The anisotropy is not settled, since r²SCAN loses the gap that the crystal has in its ground state; and since the spins' response to spin–orbit coupling could not be solved in second variation. The finest k-mesh has 343 points, with a smearing of 0.1 eV.", "The remaining notes are on the crystal's structure and ground state.", "The crystal's relaxation began in space group I4_1/amd with 8 atoms in the primitive cell, and didn't keep that symmetry.", "The crystal lies 7 meV per atom above another structure of this formula, one from the Materials Project in space group C2/c."]}, "run_times": {"this_calculation": ["r²SCAN single point with force-theorem magnetic anisotropy, stopped by an error (16 atoms, 90 k-points, spin-polarised): 29 s on 16 vCPUs (AMD EPYC).", "r²SCAN single point, 2 runs (16 atoms, 90 k-points, spin-polarised): 41 to 51 s each on 4 vCPUs (AMD EPYC).", "r²SCAN single point, 2 runs (16 atoms, 7×7×7 k-mesh, spin-polarised): 32 to 41 s each on 16 vCPUs.", "pymatgen, Ewald sums of magnetic dipoles: 1 s on 4 vCPUs (Intel Xeon).", "Together these used 33 vCPU-minutes."]}}